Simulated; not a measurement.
{"formula": "C12H9BrN2O", "space_group": "P-1", "property": "spin–orbit splittings at the band edges", "method": {"name": "r²SCAN with spin–orbit coupling", "program": "dft", "known_error": "In our tests on 11 semiconductors with no atom heavier than tellurium, r²SCAN's split-off energies were typically 5% under the measured ones (in Carrier and Wei, arXiv:cond-mat/0403409), while its gaps are usually too narrow, and its spin splittings have had only one test against measurement (Sakano et al., arXiv:1205.3005)."}, "notes": ["The bands, and so the gap, were made self-consistent with spin–orbit coupling, with no atom moved.", "The crystal has an inversion, which with time reversal keeps every level twofold, so no band's spins are split.", "Coordinates of k are in the reciprocal axes of the conventional cell.", "The remaining notes are on the crystal's structure and ground state.", "In a crystal of molecules, the gap in r²SCAN+rVV10 was typically 35 to 45% narrower than by G₀W₀ in our tests."], "structure": {"cell": {"a": 6.067, "b": 7.968, "c": 10.841, "alpha": 90.87, "beta": 88.45, "gamma": 78.92}, "sites": [["C", "2i", -0.0054, 0.0408, 0.2405], ["C", "2i", 0.0654, 0.9411, 0.3415], ["C", "2i", 0.0892, 0.4491, 0.3034], ["C", "2i", 0.1026, 0.4583, 0.7487], ["C", "2i", 0.1041, 0.6391, 0.0984], ["C", "2i", 0.1102, 0.7435, 0.9851], ["C", "2i", 0.1527, 0.0787, 0.1543], ["C", "2i", 0.2963, 0.4525, 0.247], ["C", "2i", 0.2926, 0.8805, 0.356], ["C", "2i", 0.3055, 0.5514, 0.1436], ["C", "2i", 0.3813, 0.0157, 0.1709], ["C", "2i", 0.4518, 0.9168, 0.2713], ["H", "2i", 0.0574, 0.0878, 0.5916], ["H", "2i", 0.0746, 0.3742, 0.3848], ["H", "2i", 0.1817, 0.9089, 0.7707], ["H", "2i", 0.2247, 0.2071, -0.0019], ["H", "2i", 0.2678, 0.4584, 0.7074], ["H", "2i", 0.3712, 0.1324, 0.7175], ["H", "2i", 0.4493, 0.377, 0.2813], ["H", "2i", 0.4632, 0.5602, 0.0976], ["H", "2i", 0.5048, 0.0492, 0.1064], ["O", "2i", 0.2887, 0.7556, 0.9331], ["N", "2i", 0.0971, 0.3664, 0.85], ["N", "2i", 0.0965, 0.1801, 0.0519], ["Br", "2i", 0.3931, 0.7435, 0.4933]], "relaxed_in": "r²SCAN+rVV10", "starting_structure": "a measured one from the Crystallography Open Database"}, "values": {"r²SCAN_gap_without_the_coupling_eV": 2.79, "r²SCAN_gap_with_the_coupling_eV": 2.79, "valence_top_at": "near k = (0.42, 0.25, −0.42)", "conduction_bottom_at": "zone-boundary point k = (0.5, 0.5, 0.5)", "valence_spin_splitting_meV": 0, "valence_spin_splitting_coefficient_α_eV_Å": 0, "conduction_spin_splitting_meV": 0, "conduction_spin_splitting_coefficient_α_eV_Å": 0}, "ground_state": {"method": "r²SCAN+rVV10", "program": "dft", "energy_above_hull_meV_per_atom": 259, "magnetic_order": "none"}, "notes_on_the_results": {"notes": ["Without the coupling, neither edge is a threefold level that lies clear of the other bands, so no split-off energy is given.", "The remaining notes are on the crystal's structure and ground state.", "Its volume ends 7% smaller than in the measured structure from which it began. The calculation leaves out thermal and zero-point expansion."]}, "run_times": {"this_property": ["r²SCAN single point, 2 runs (50 atoms): 9 s (24 k-points) and 21 s (72 k-points) on 16 vCPUs (AMD EPYC).", "r²SCAN single point with band energies, 3 runs (50 atoms, 24 k-points): from 13 s (bands at 53 k-points) to 21 s (bands at 80 k-points) on 16 vCPUs (AMD EPYC), summing to 49 s.", "r²SCAN+SOC single point with band energies (50 atoms, 24 k-points, with a search for the band edges over many further k-points): 25 s on 16 vCPUs (AMD EPYC).", "Together these used 28 vCPU-minutes."]}}